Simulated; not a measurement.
{"material": "Pd₂Al₃ with Co on 1 of 8 Pd sites", "family": "alloyed compounds of solder joints and wire bonds", "design": {"compound": "Pd2Al3", "pad_additive": "Co", "pad_percent": 10, "solder_additive": "none", "solder_percent": 20}, "formula": "Pd7CoAl12", "started_from": "a structure of the plain compound from a list of calculated crystals, which a learned potential may have relaxed", "space_group_of_that_start": "P-3m1", "method": "r²SCAN, at 0 K, with the cell and atoms relaxed and without spin–orbit coupling", "check_against_measurements": {"summary": "For plain compounds the change of volume passed its check against diffraction, where differences between two missed by 1.6 percentage points (root mean square, 106 crystals), or 2.1 for those of Fe and Co (19). So did an additive's effect on it in alloys without Fe or Co, missing by 0.8 in 10 series. The heat was compared with calorimetry on 52 crystals, and on 11 additions, whose effects it missed by 3.7 kJ for each mole of atoms, against a bar of 2.5, and the energy above rivals is unchecked.", "properties": {"change of volume": {"bar": "missed, with an error in an additive's effect of 1.01 percentage points in alloys with Fe or Co, the only ones that missed, against a bar of 1 and 1.7 for predicting no change", "least_change_taken_as_resolved": "2.2 percentage points"}, "heat of reaction": {"bar": "missed, with an error in a change of 11 kJ for each mole of atoms, against a bar of 8 and 27 for predicting no change", "least_change_taken_as_resolved": "11.1 kJ/mol of atoms"}}}, "warnings": "The compound is in the lowest of the ordered structures that were tried, which isn't always the one that is known, and it may form only when hot or under pressure. Most measured compounds of Cu, Ni, Fe and Co give out more heat than is calculated, so a positive heat needn't mean that one doesn't form. The rivals are the elements and a list of binary compounds, calculated in the same way, with no solid solutions or ternary compounds. Phonons aren't tested.", "volume_change_on_forming_from_the_solid_elements_percent": 1.76, "heat_of_formation_kJ_per_mole_of_atoms": -73.02, "energy_above_its_rivals_kJ_per_mole_of_atoms": 1.18, "rivals_lowest_mixture_by_shares_of_the_atoms": {"Co2Al5": 0.058, "CoAl": 0.067, "Pd2Al3": 0.875}, "largest_move_of_an_atom_on_relaxing_angstrom": 0.11, "largest_strain_of_the_cells_shape_percent": 0.1, "passes_the_test_of_stability": true, "test_of_stability": "On relaxing, no atom moves by over 0.6 Å and the cell's shape strains by at most 12%. The crystal also lies at most 5 kJ for each mole of atoms above its rivals, or, if the compound without additives already lies above its own rivals, at most 5 kJ more than that.", "volume_cubic_angstrom_per_atom": 15.57, "density_g_per_cm3": 6.013, "structure_before_relaxing": {"cell_angstrom": [[5.1334, -4.1878, 0.0], [5.1334, 4.1878, 0.0], [-5.1334, 0.0, 7.2536]], "symbols": ["Al", "Al", "Al", "Co", "Pd", "Al", "Al", "Al", "Pd", "Pd", "Al", "Al", "Al", "Pd", "Pd", "Al", "Al", "Al", "Pd", "Pd"], "fractional_positions": [[-0.0, -0.0, 0.0], [0.48963, 0.48963, 0.33333], [0.01037, 0.51037, 0.16667], [0.24555, 0.24555, 0.33333], [0.25445, 0.75445, 0.16667], [0.5, 0.0, 0.5], [0.98963, 0.48963, 0.83333], [0.51037, 0.51037, 0.66667], [0.74555, 0.24555, 0.83333], [0.75445, 0.75445, 0.66667], [0.5, 0.5, 0.0], [0.98963, 0.98963, 0.33333], [0.51037, 0.01037, 0.16667], [0.74555, 0.74555, 0.33333], [0.75445, 0.25445, 0.16667], [0.0, 0.5, 0.5], [0.48963, 0.98963, 0.83333], [0.01037, 0.01037, 0.66667], [0.24555, 0.74555, 0.83333], [0.25445, 0.25445, 0.66667]]}, "structure_after_relaxing": {"cell_angstrom": [[5.1327, -4.1835, -0.0007], [5.1327, 4.1835, -0.0007], [-5.1338, -0.0, 7.2519]], "symbols": ["Al", "Al", "Al", "Co", "Pd", "Al", "Al", "Al", "Pd", "Pd", "Al", "Al", "Al", "Pd", "Pd", "Al", "Al", "Al", "Pd", "Pd"], "fractional_positions": [[0.01352, 0.01352, 0.0096], [0.481, 0.481, 0.33376], [0.02212, 0.4999, 0.17402], [0.24036, 0.24036, 0.3334], [0.25374, 0.75391, 0.16747], [0.49877, 0.01278, 0.49519], [0.98672, 0.49141, 0.83405], [0.50023, 0.50023, 0.65169], [0.74507, 0.24418, 0.83316], [0.75384, 0.75384, 0.66557], [0.49899, 0.49899, 0.00017], [0.99279, 0.99279, 0.33185], [0.4999, 0.02212, 0.17402], [0.74542, 0.74542, 0.33374], [0.75391, 0.25374, 0.16747], [0.01278, 0.49877, 0.49519], [0.49141, 0.98672, 0.83405], [0.01081, 0.01081, 0.66661], [0.24418, 0.74507, 0.83316], [0.25444, 0.25444, 0.66583]]}, "additives_sites": "One ordered arrangement, the lowest that the learned potential PET-MAD found on relaxing candidates. It also gave the starting volume.", "unused_percentage": "Where the design's additive is \"none\", nothing is added, and the percentage beside it has no effect.", "run_times": ["search of arrangements with the learned potential PET-MAD (20 atoms): 10 s on 16 vCPUs (AMD EPYC).", "r²SCAN relaxation of the cell, 2 runs (20 atoms): 436 to 520 s each on 16 vCPUs (Intel Xeon).", "r²SCAN bands in the DFT code (20 atoms): 106 s on 16 vCPUs (Intel Xeon)."]}